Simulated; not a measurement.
{"formula": "LaNi2Pt3", "space_group": "P6/mmm", "property": "electron–phonon coupling and superconductivity", "method": {"name": "An attempt at harmonic phonons and their coupling to the electrons by linear response in r²SCAN, without spin–orbit coupling, and then at the isotropic Eliashberg equations, with an assumed μ* of 0.13, the conventional value (arXiv:cond-mat/9604124), which we take at the phonons' root mean square energy", "program": "dft", "known_error": "In our tests on 39 superconductors it gave 0.3 to 5.5 times the measured transition temperature, and typically 1.3 times, on 20 its λ was typically 1.5 times the value inferred from experiment, and a few metals that hardly superconduct, or don't, got transitions of up to 12 K."}, "notes": ["Spin–orbit coupling is left out, which may matter with Pt.", "In our test, V and two compounds of Ni got three to five times their measured transitions, and other crystals that are rich in V, Cr or Ni may too."], "caution": "Some of these results are doubtful; see the notes after them.", "values": {"electron_phonon_coupling_lambda": null, "superconducting_temperature_K": null}, "structure": {"cell": {"a": 5.365, "c": 4.05}, "sites": [["La", "1a", 0, 0, 0], ["Ni", "2c", "1/3", "2/3", 0], ["Pt", "3g", 0.5, 0, 0.5]], "relaxed_in": "r²SCAN", "starting_structure": "a calculated one from the Open Quantum Materials Database"}, "ground_state": {"method": "r²SCAN", "program": "dft", "energy_above_hull_meV_per_atom": 0, "magnetic_order": "antiferromagnetic", "kind_of_order_is_decided_in_this_method": false}, "notes_on_the_results": {"notes": ["No value is given. The ground state has moments, which a run in PBEsol didn't keep, and this calculation is of the crystal without them.", "The run's numbers follow all the same. They may be far off.", "The DFT code relaxed the crystal again in r²SCAN, where its volume is 0.2% smaller. Linear response gave its harmonic phonons and their coupling to the electrons, on a mesh that stands for a supercell 12 Å wide. The electrons' smearing of 0.4 eV, with which the phonons were calculated, can hide a weak charge-density wave. For the sums over the Fermi surface, the phonons and their coupling were interpolated onto a much denser mesh.", "Coupling: λ = 0.40, with 0.80 states per eV per atom at r²SCAN's Fermi level. The phonons that couple have a logarithmic mean of 11.5 meV and a root mean square of 14.8 meV, so λ⟨ω²⟩ = 86 meV². That product goes inversely as the mass of the atoms that move, so it weighs light atoms most, and compares the strength of scattering only between crystals of like masses. The highest phonon is 36.1 meV.", "Phonons under 11.1 meV give half of λ. By wavevector, the 46% of the zone that couples most strongly gives half. The three lowest of the 18 branches give 36%. By the atoms that move, La gives 0.06, Ni gives 0.11 and Pt gives 0.22.", "Transition: the isotropic Eliashberg equations give 0.19 K with an assumed repulsion of μ* = 0.13 at the phonons' root mean square energy, 0.46 K with 0.10 and none down to 0.1 K with 0.16. McMillan's formula gives 0.22 K, and Allen and Dynes's 0.22 K.", "The anisotropic equations, which let the gap vary over the Fermi surface as it can in a clean crystal, and follow the density of states away from the Fermi level, give 0.36 K. At a quarter of that temperature, the middle 90% of the states at the Fermi level have gaps of 0.028 to 0.072 meV, a spread of 101% of their mean. With a transition under 1 K, that spread is unsure, and isn't among the values.", "The coupling makes the electrons 1 + λ = 1.40 times as heavy, and with that their heat capacity over the temperature is γ = 15.80 mJ/(mol K²) per formula unit. The bands alone give a plasma energy of E = 4.3 eV and a Fermi speed of v = 0.39 × 10⁶ m/s, in the mean over directions. Without defects, the London penetration depth is then ħc√(1 + λ)/E = 54 nm. Mitrović's fit gives a superconducting gap of Δ = 0.0286 meV for the isotropic transition, and so a coherence length of ħv/(πΔ(1 + λ)) = 2040 nm.", "With an eighth of the points on the mesh for the Fermi surface, λ comes out within 1%, and the transition within 0.1 K. The full mesh's density of states is within 3% of the converged one. The phonons' own mesh wasn't refined. The phonons were calculated directly at none of the wavevectors that would double the primitive cell, so an instability there could be missed.", "The remaining notes are on the crystal's structure and ground state.", "The magnetic order is undecided, since the lowest states are too close to rank with confidence. DFT often gives a metal weak moments that the real one lacks, so this one's may not be real.", "The moments vanish in a run with spin–orbit coupling, so the magnetic order that is given may exist only without it."]}, "run_times": {"this_property": ["r²SCAN single point, 2 runs (6 atoms): 4 s (150 k-points) and 8 s (972 k-points) on 4 vCPUs (AMD EPYC).", "r²SCAN relaxation (6 atoms, 441 k-points, 5 steps): 12 s on 4 vCPUs (AMD EPYC).", "r²SCAN DFPT electron–phonon coupling with its ground state, Boltzmann resistivity and Eliashberg equations (6 atoms, 9×9×9 k-mesh, 3×3×3 q-mesh, 20×20×20 fine k- and q-mesh): 9.8 min on 60 vCPUs (Intel Xeon).", "Together these used 9.9 vCPU-hours."]}}